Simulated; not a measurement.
{"material": "amorphous SiO₂/largely crystalline HfO₂ with an oxide layer of 75% V and 25% Ta", "family": "dipole layers between amorphous silica and largely crystalline hafnia", "design": {"dopant": "Ta", "codopant": "V", "share": 75}, "added_cations_1e14_per_cm2": {"Ta": 1.81, "V": 5.44}, "method": "Learned potentials made this structure. NEP89 quenched the two films, and PET-MAD relaxed them, and then, with every mass set to 25 u, melted the middle of the stack at 5000 K, held it at 3200 K for 4.5 ps, cooled it to 1400 K in 9 ps and then to 100 K, and relaxed it. r²SCAN at 500 eV (PAW, Γ point, dipole correction) then relaxed it for up to 12 steps, towards 0.12 eV/Å. Atoms tagged 0 stayed where the potentials put them, and those tagged 2 moved as one body. The undoped stacks' and crystalline oxides' values were calculated beforehand in the DFT code, with the same PAW files. A threshold shift is the vacuum step of a blank, which is the same stack with a layer of HfO₂, less this stack's.", "check_against_measurements": "This method missed its check: for six elements, differences between mean shifts were 0.32 V off, where 0.25 was allowed and predicting no change gives 0.44. That supports a large change's direction, and not its size. The other quantities are unchecked. No measured shift was compared for V.", "limits": "There is no silicon channel, gate metal or fixed charge, and the layer was put at the interface by hand. The potentials have no explicit long-range electrostatics. PET-MAD's energies favour large dipoles more than r²SCAN's do, so it probably exaggerates differences between layers. The slab's free faces can set its gap. The melt's height is fixed by an assumed volume for each oxide, which the added thickness mostly repeats.", "note": "This is one small glass. Its step scatters from glass to glass by 0.6 to 1.2 V, depending on the layer, so only the mean of many is a prediction. A state's shares are as the DFT code divides it among the atoms, and another division would give other shares.", "zero_of_the_shifts": "The blank only adds HfO₂ to HfO₂, which should shift nothing, yet its vacuum step lies 0.26 ± 0.05 V from that of the stack with no layer, for an unknown cause. So the zero of these shifts is unsure by about that much, and those from the blank were mostly more negative than the measured ones.", "threshold_shift_of_all_cells_V": {"mean": -0.383, "standard_error": 0.068, "cells": 124, "mean_from_the_stack_with_no_layer": -0.123}, "r2SCAN": {"vacuum_step_hafnia_less_silica_eV": -1.837, "slab_gap_eV": 1.846, "highest_filled_state_shares": {"O": 0.92, "Si": 0.0, "Hf": 0.02, "V": 0.04, "Ta": 0.02}, "lowest_empty_state_shares": {"O": 0.25, "Si": 0.0, "Hf": 0.03, "V": 0.7, "Ta": 0.02}, "threshold_shift_V": 0.81, "largest_force_left_eV_per_angstrom": 1.27, "dopants": {"Ta": {"effective_coordination_number": 5.05, "oxygen_bond_angstrom": 1.938, "share_of_its_oxygens_on_Si": 0.0, "share_of_its_oxygens_on_Hf": 0.73}, "V": {"effective_coordination_number": 3.82, "oxygen_bond_angstrom": 1.717, "share_of_its_oxygens_on_Si": 0.09, "share_of_its_oxygens_on_Hf": 0.45}}, "Si_O_Si_bridges": 47, "oxygens_on_one_Si": 2, "O_O_bonds": 0}, "structure_from_the_learned_potentials": {"cell_angstrom": [10.5, 10.5, 30.0], "elements": "O Si O Si O O O O O O Si O Si O O O O Si O Si O O O Si O O Si O O O O Si Si Si O O Si O Si O O O O O O O Si Si Si O Si O Si Si O Si O O O O Si O Si Si O O O O O O Si O O Hf O O O O O O O Hf O O Hf O O Hf Hf Hf Hf O O O O O Hf O O O O O Hf O Hf Hf Hf O Hf O Hf Hf O O O Hf O Hf Hf O O O O Hf O O O O O O Hf O O Hf O O Hf O O Hf Hf O O O V O O O V O V V O O O O O Ta O O O V O O O V Ta O O O O O", "tags": "1000110001011011010110111001100111110001110011100010011110000100000001001121121222111222111222112121122121211221121121122122122221122211211222111111111111111111111111111111", "positions_angstrom": [[1.02, 3.196, 10.268], [8.499, 0.38, 6.448], [6.005, 5.307, 8.04], [9.253, 5.872, 6.982], [7.289, 1.883, 12.101], [6.924, 3.708, 10.019], [2.183, 1.842, 8.228], [8.112, 10.235, 7.891], [0.698, 2.908, 6.308], [6.186, 8.99, 9.306], [9.8, 2.844, 7.155], [9.502, 5.524, 10.557], [0.989, 1.918, 9.285], [5.594, 0.103, 7.421], [2.836, 3.226, 12.056], [9.183, 0.307, 11.294], [1.512, 9.627, 7.897], [6.554, 8.419, 10.774], [10.091, 1.973, 8.492], [9.29, 6.983, 9.882], [4.36, 3.906, 9.811], [7.318, 10.379, 5.436], [6.917, 0.915, 9.807], [4.092, 4.041, 11.425], [6.898, 9.676, 11.759], [7.854, 5.862, 6.15], [1.434, 7.113, 6.133], [0.915, 9.53, 12.06], [2.613, 8.521, 9.876], [1.994, 0.681, 5.868], [9.397, 4.352, 7.521], [1.497, 8.357, 11.077], [0.264, 0.417, 11.565], [1.228, 3.134, 11.884], [9.345, 6.429, 13.09], [5.262, 7.647, 11.352], [5.011, 2.874, 6.233], [5.503, 6.865, 5.932], [4.252, 7.87, 5.94], [7.931, 7.569, 10.569], [2.47, 7.614, 12.127], [1.028, 0.583, 10.152], [9.069, 6.907, 8.246], [4.816, 9.271, 5.224], [0.156, 7.774, 10.335], [3.774, 5.571, 11.684], [6.94, 3.392, 11.641], [2.5, 8.381, 8.289], [2.096, 2.129, 6.624], [8.59, 2.023, 6.425], [4.002, 7.048, 12.2], [5.71, 4.23, 5.652], [5.738, 3.947, 8.916], [9.447, 5.106, 12.12], [8.083, 4.284, 12.349], [7.586, 0.558, 11.265], [0.316, 4.319, 12.517], [1.685, 7.072, 7.753], [0.053, 6.23, 6.015], [9.991, 10.393, 6.142], [1.025, 9.971, 6.367], [5.458, 3.676, 12.198], [6.66, 10.376, 8.603], [6.28, 5.552, 6.439], [3.852, 8.416, 7.407], [5.303, 1.534, 5.351], [3.381, 3.003, 6.198], [5.571, 2.79, 7.777], [1.128, 8.597, 5.538], [0.654, 1.715, 12.463], [5.718, 0.02, 5.798], [2.946, 6.941, 5.448], [1.57, 1.791, 18.707], [8.256, 9.27, 19.156], [6.384, 9.241, 22.956], [1.194, 5.393, 21.154], [1.106, 7.823, 20.503], [6.382, 3.995, 22.957], [7.896, 7.226, 15.471], [8.135, 3.668, 24.768], [8.134, 8.92, 24.769], [4.632, 5.109, 23.251], [10.415, 6.48, 15.69], [1.154, 0.159, 21.226], [10.0, 1.311, 20.526], [9.883, 9.243, 22.952], [1.141, 1.226, 24.716], [8.133, 10.358, 23.242], [1.484, 3.958, 19.628], [2.717, 1.122, 20.476], [8.091, 3.842, 19.409], [9.886, 1.268, 22.761], [4.635, 1.226, 24.715], [2.88, 3.996, 22.958], [4.405, 9.916, 13.905], [4.192, 0.916, 17.302], [4.635, 10.356, 23.243], [6.854, 8.203, 17.9], [1.131, 3.666, 24.776], [4.382, 3.778, 17.408], [5.837, 5.979, 16.401], [6.384, 6.519, 22.766], [2.883, 7.772, 24.347], [8.088, 5.322, 21.081], [2.883, 2.52, 24.343], [4.693, 4.271, 19.256], [9.884, 2.522, 24.344], [4.59, 0.461, 21.025], [2.95, 6.787, 20.701], [1.129, 8.92, 24.77], [1.133, 5.107, 23.25], [9.756, 6.594, 20.668], [8.189, 0.01, 20.965], [2.886, 1.273, 22.755], [9.785, 8.931, 14.553], [5.612, 10.082, 17.207], [4.629, 3.666, 24.771], [6.269, 6.799, 20.723], [0.724, 2.278, 16.943], [9.886, 3.992, 22.957], [8.126, 1.23, 24.713], [0.874, 2.683, 20.992], [1.14, 6.479, 24.719], [1.132, 10.359, 23.242], [9.43, 2.422, 15.933], [2.888, 6.522, 22.763], [2.882, 9.247, 22.961], [9.883, 6.518, 22.766], [8.135, 6.478, 24.721], [9.973, 5.006, 19.387], [6.469, 1.252, 20.667], [6.382, 1.269, 22.757], [4.635, 8.916, 24.769], [6.384, 7.77, 24.348], [8.32, 2.49, 20.838], [9.515, 2.364, 18.629], [9.884, 7.775, 24.345], [4.698, 5.394, 21.148], [6.508, 0.036, 19.009], [6.381, 2.521, 24.341], [8.135, 5.108, 23.248], [4.634, 6.476, 24.725], [4.87, 2.506, 15.043], [0.577, 9.128, 17.088], [0.707, 9.531, 15.494], [6.084, 3.107, 20.098], [9.525, 7.484, 18.745], [4.612, 8.63, 16.251], [3.981, 2.448, 16.344], [2.124, 8.777, 14.874], [9.291, 7.258, 14.64], [3.904, 8.64, 14.688], [0.823, 0.668, 15.531], [6.749, 0.669, 16.072], [10.242, 9.893, 19.44], [4.355, 7.179, 13.779], [7.148, 2.974, 17.826], [10.419, 5.988, 17.576], [8.477, 5.457, 17.328], [3.325, 3.033, 20.106], [1.364, 7.074, 18.073], [7.002, 6.488, 17.305], [6.412, 5.646, 18.991], [4.624, 7.861, 20.438], [2.32, 2.71, 15.895], [1.027, 8.791, 18.932], [8.126, 1.636, 16.969], [2.968, 5.432, 19.25], [0.877, 4.309, 17.527], [8.758, 10.484, 17.593], [8.004, 7.862, 20.698], [2.412, 9.651, 19.113]]}, "structure_after_r2SCAN": {"cell_angstrom": [10.5, 10.5, 30.0], "elements": "O Si O Si O O O O O O Si O Si O O O O Si O Si O O O Si O O Si O O O O Si Si Si O O Si O Si O O O O O O O Si Si Si O Si O Si Si O Si O O O O Si O Si Si O O O O O O Si O O Hf O O O O O O O Hf O O Hf O O Hf Hf Hf Hf O O O O O Hf O O O O O Hf O Hf Hf Hf O Hf O Hf Hf O O O Hf O Hf Hf O O O O Hf O O O O O O Hf O O Hf O O Hf O O Hf Hf O O O V O O O V O V V O O O O O Ta O O O V O O O V Ta O O O O O", "tags": "1000110001011011010110111001100111110001110011100010011110000100000001001121121222111222111222112121122121211221121121122122122221122211211222111111111111111111111111111111", "positions_angstrom": [[1.056, 3.172, 10.271], [8.499, 0.38, 6.448], [6.005, 5.307, 8.04], [9.253, 5.872, 6.982], [7.156, 1.913, 12.102], [6.925, 3.726, 10.021], [2.183, 1.842, 8.228], [8.112, 10.235, 7.891], [0.698, 2.908, 6.308], [6.2, 8.991, 9.308], [9.8, 2.844, 7.155], [9.52, 5.526, 10.565], [0.987, 1.902, 9.28], [5.594, 0.103, 7.421], [2.88, 3.258, 12.069], [9.16, 0.422, 11.355], [1.512, 9.627, 7.897], [6.573, 8.436, 10.779], [10.091, 1.973, 8.492], [9.299, 6.984, 9.886], [4.362, 3.881, 9.798], [7.318, 10.379, 5.436], [6.916, 0.926, 9.798], [4.086, 4.112, 11.394], [6.906, 9.7, 11.759], [7.854, 5.862, 6.15], [1.434, 7.113, 6.133], [0.868, 9.528, 12.061], [2.604, 8.509, 9.882], [1.994, 0.681, 5.868], [9.397, 4.352, 7.521], [1.493, 8.369, 11.092], [0.253, 0.431, 11.582], [1.278, 3.122, 11.879], [9.458, 6.374, 13.144], [5.277, 7.666, 11.351], [5.011, 2.874, 6.233], [5.503, 6.865, 5.932], [4.252, 7.87, 5.94], [7.945, 7.574, 10.58], [2.487, 7.69, 12.181], [0.992, 0.57, 10.153], [9.069, 6.907, 8.246], [4.816, 9.271, 5.224], [0.163, 7.769, 10.342], [3.668, 5.643, 11.505], [6.928, 3.45, 11.651], [2.5, 8.381, 8.289], [2.096, 2.129, 6.624], [8.59, 2.023, 6.425], [3.995, 7.058, 12.152], [5.71, 4.23, 5.652], [5.738, 3.947, 8.916], [9.492, 5.094, 12.126], [8.129, 4.269, 12.348], [7.554, 0.606, 11.274], [0.354, 4.293, 12.51], [1.685, 7.072, 7.753], [0.053, 6.23, 6.015], [9.991, 10.393, 6.142], [1.025, 9.971, 6.367], [5.468, 3.874, 12.195], [6.66, 10.376, 8.603], [6.28, 5.552, 6.439], [3.852, 8.416, 7.407], [5.303, 1.534, 5.351], [3.381, 3.003, 6.198], [5.571, 2.79, 7.777], [1.128, 8.597, 5.538], [0.73, 1.704, 12.477], [5.718, 0.02, 5.798], [2.946, 6.941, 5.448], [1.826, 1.59, 18.619], [8.215, 8.745, 19.483], [6.351, 8.682, 23.246], [1.124, 4.826, 21.409], [1.132, 7.316, 20.738], [6.348, 3.435, 23.248], [8.119, 7.185, 15.455], [8.101, 3.109, 25.059], [8.101, 8.36, 25.06], [4.599, 4.549, 23.541], [10.548, 6.139, 15.854], [1.124, -0.408, 21.52], [9.916, 0.705, 20.913], [9.849, 8.683, 23.243], [1.107, 0.667, 25.006], [8.099, 9.798, 23.533], [1.476, 3.417, 19.735], [2.673, 0.618, 20.758], [8.134, 3.219, 19.801], [9.853, 0.708, 23.052], [4.601, 0.667, 25.006], [2.847, 3.436, 23.248], [4.086, 9.707, 13.855], [4.854, 0.699, 17.056], [4.601, 9.797, 23.534], [6.952, 7.719, 18.122], [1.098, 3.107, 25.066], [4.595, 3.457, 17.644], [5.951, 5.704, 16.497], [6.35, 5.959, 23.057], [2.849, 7.213, 24.638], [8.112, 4.745, 21.344], [2.849, 1.96, 24.633], [4.685, 3.742, 19.553], [9.85, 1.962, 24.634], [4.523, -0.043, 21.333], [2.898, 6.23, 20.992], [1.095, 8.36, 25.06], [1.1, 4.547, 23.541], [9.793, 6.006, 20.907], [8.114, -0.578, 21.302], [2.852, 0.713, 23.046], [10.307, 8.673, 14.736], [6.32, 9.853, 17.191], [4.596, 3.107, 25.062], [6.237, 6.263, 21.018], [1.449, 2.06, 16.749], [9.853, 3.432, 23.247], [8.093, 0.67, 25.004], [0.926, 2.033, 21.058], [1.106, 5.919, 25.01], [1.098, 9.799, 23.533], [9.993, 1.977, 16.21], [2.854, 5.963, 23.054], [2.848, 8.687, 23.251], [9.849, 5.959, 23.056], [8.102, 5.919, 25.012], [9.969, 4.473, 19.512], [6.412, 0.667, 20.929], [6.348, 0.709, 23.048], [4.601, 8.356, 25.06], [6.351, 7.211, 24.638], [8.241, 1.924, 21.285], [9.425, 1.672, 19.108], [9.85, 7.215, 24.636], [4.708, 4.818, 21.423], [6.448, -0.522, 19.327], [6.348, 1.962, 24.631], [8.102, 4.549, 23.539], [4.6, 5.916, 25.016], [5.709, 2.699, 15.239], [0.597, 8.905, 17.374], [1.142, 9.137, 15.811], [6.143, 2.477, 20.12], [9.618, 7.0, 19.051], [5.455, 8.559, 15.932], [4.615, 2.306, 16.314], [2.568, 8.199, 15.571], [9.548, 7.074, 14.759], [4.192, 8.396, 14.775], [1.509, 0.241, 15.704], [7.308, 0.64, 16.04], [10.145, 9.42, 19.7], [4.445, 7.004, 13.715], [7.558, 2.779, 17.884], [10.472, 5.613, 17.71], [8.571, 5.301, 17.344], [3.348, 2.508, 20.38], [1.406, 6.748, 18.264], [6.986, 6.021, 17.641], [6.397, 5.165, 19.233], [4.577, 7.3, 20.788], [2.985, 2.505, 15.65], [1.006, 8.351, 19.167], [8.564, 1.369, 17.212], [2.931, 4.907, 19.507], [1.016, 3.974, 17.638], [8.41, 9.978, 17.811], [7.979, 7.277, 20.95], [2.342, 9.301, 19.383]]}, "run_times": ["melt and quench of 2 cells with the learned potential PET-MAD, 64 runs (172 atoms): 4,335 to 5,712 s each on 4 vCPUs (AMD EPYC).", "r²SCAN relaxation, 128 runs (172 atoms): 114 to 1,247 s each on 16 vCPUs (AMD EPYC, Intel Xeon).", "HSE06 single point, 4 runs (172 atoms): 740 to 2,369 s each on 16 vCPUs (AMD EPYC, Intel Xeon)."]}